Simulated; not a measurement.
{"formula": "LaFeTeO6", "space_group": "P-31c", "property": "refractive index and optical absorption", "method": {"name": "r²SCAN+U by independent particles, moved to HSE06's gap, without excitons, local fields, phonons or spin–orbit coupling", "program": "dft", "known_error": "We have no test on magnets, and in our tests on 54 other crystals with direct gaps over 1.2 eV, it missed the refractive index measured below the gap by 3% on average."}, "notes": ["In a magnet one shift for all transitions is crude, and those within an ion's own shell, which colour many such crystals, are missing. If p, d or f levels of Te form a band edge, spin–orbit coupling mixes them, which can brighten a weak or forbidden transition, though not one that parity forbids, and can shrink the spread between polarisations. r²SCAN+U misplaces the f levels of La, so the transitions from or to them are unreliable.", "The onsets share the error of HSE06's gap. In our tests on 44 magnetic insulators of 3d metals, HSE06 missed the measured gap, mostly an edge of absorption, by 0.7 eV on average, and was usually too wide.", "The remaining notes are on the crystal's structure and ground state.", "In our tests on oxides, the gap in r²SCAN with a U missed measured ones by 0.5 eV on average, and was about as often too wide as too narrow.", "r²SCAN+U can choose the wrong magnetic order, or give one to a crystal that really has none."], "caution": "Some of these results are doubtful; see the notes after them.", "values": {"refractive_index_at_long_wavelengths": 1.94, "electronic_permittivity": 3.76, "refractive_index_at_589_nm": 1.98, "refractive_index_at_589_nm_by_polarisation": {"across c": 2.0, "along c": 1.94}, "birefringence_at_long_wavelengths": 0.051, "birefringence_at_589_nm": 0.06, "abbe_number": 30, "onset_of_direct_absorption_at_1_per_μm_eV": 3.86, "onset_above_band_gap_eV": 0.08, "onset_of_direct_absorption_at_10_per_μm_eV": 4.8, "direct_absorption_at_589_nm_per_μm": 0, "efficiency_of_an_ideal_solar_cell_0.5_μm_thick_by_direct_absorption_percent": 0.1}, "structure": {"cell": {"a": 5.22, "c": 10.386}, "sites": [["La", "2b", 0, 0, 0], ["Fe", "2c", "1/3", "2/3", 0.25], ["Te", "2d", "2/3", "1/3", 0.25], ["O", "12i", 0.0143, 0.379, 0.6451]], "relaxed_in": "r²SCAN+U (U = 2.5 eV on Fe)", "starting_structure": "a calculated one from the Materials Project"}, "ground_state": {"method": "r²SCAN+U", "program": "dft", "energy_above_hull_meV_per_atom": 0, "magnetic_order": "antiferromagnetic"}, "notes_on_the_results": {"notes": ["Every transition is moved up by 1.05 eV, which makes the least direct gap 3.84 eV, as in HSE06. The band gap in HSE06 is 3.78 eV, and without phonons nothing is absorbed between the two.", "The transition across r²SCAN+U's least direct gap is forbidden or nearly so: its Kane energy 2|p|²/m is under 0.01 eV. The first transition at that point whose mean Kane energy is 1 eV or more lies 2.72 eV higher.", "Some polarisation reaches 1 per μm at 3.85 eV, and at 4.09 eV all of them do, a spread of 0.24 eV. By axis, it is first reached at 3.86 eV across c and 3.95 eV along c.", "Up to 11 eV, the mean ε₂, smoothed, has 7 peaks, of which the lowest in energy and the most prominent are 0.34 at 4.1 eV, 2.9 at 5.9 eV, 3.2 at 6.5 eV and 3.6 at 9.1 eV.", "The order of its spins splits polarisations that the given structure makes alike, so the spread of the onsets is unsure, and the birefringence may owe something to that order."]}, "run_times": {"this_property": ["HSE06 single point with band energies (36 atoms, 16 k-points, bands at 2 k-points, spin-polarised): 12 min on 16 vCPUs (Intel Xeon).", "r²SCAN+U single point with independent-particle optics, 2 runs (36 atoms, 96 k-points, spin-polarised): 78 s (1 k-point for the optics, 124 empty bands) and 2.5 h (174 empty bands) on 16 vCPUs.", "Together these used 43 vCPU-hours."]}}